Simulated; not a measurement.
{"material": "amorphous Zr₅₃La₄₇ oxide", "nominal_atomic_percent": {"La": 17.0, "O": 63.83, "Zr": 19.17}, "how_its_cells_were_made": "The learned potential PET-MAD-S 1.6 cooled 6 melts of about 100 atoms (starting temperature 4100 to 4300 K) at 89 to 270 K/ps, with its pressure corrected to DFT's, to 45% of their starting temperature, and then to 300 K in a few ps. VASP, in r²SCAN+rVV10 without spin, then relaxed each glass's atoms and volume at 0 K. Springs kept the hot anions from pairing. So fast a quench leaves more disorder than a real glass has, and the composition may really crystallise or unmix.", "cell": "Number 6 of 6. One cell's values scatter about the glass's.", "atoms_in_the_cell": {"La": 18, "O": 65, "Zr": 19}, "structure": {"method": "A learned potential's quench, last relaxed in r²SCAN+rVV10 by our DFT code.", "cubic_cell_side_angstrom": 11.512, "positions_angstrom": {"La": [[2.06, 1.59, 6.72], [0.59, 10.48, 1.1], [0.34, 10.71, 8.93], [3.95, 9.26, 7.1], [6.22, 6.35, 0.83], [8.19, 8.69, 6.6], [9.43, 8.31, 11.23], [6.19, 5.97, 4.78], [2.29, 7.7, 10.42], [0.89, 5.8, 2.49], [8.06, 3.18, 6.42], [3.73, 0.28, 3.29], [8.44, 0.23, 3.56], [5.91, 2.9, 10.01], [5.81, 0.63, 6.27], [1.76, 2.47, 11.5], [6.65, 10.74, 0.77], [0.88, 8.99, 4.63]], "O": [[8.57, 0.83, 6.57], [7.7, 7.73, 4.5], [11.47, 4.82, 8.84], [0.42, 6.84, 0.2], [2.69, 6.33, 8.17], [10.54, 4.73, 1.32], [10.31, 3.64, 6.65], [5.72, 8.16, 5.87], [2.04, 4.06, 6.63], [4.02, 1.99, 5.26], [3.76, 0.3, 7.94], [10.4, 9.09, 1.84], [2.82, 5.3, 4.11], [6.62, 10.21, 7.88], [1.7, 3.43, 2.31], [1.92, 7.8, 2.86], [1.77, 4.72, 10.77], [9.28, 6.4, 7.04], [7.59, 9.59, 2.64], [9.68, 10.3, 7.77], [1.59, 0.23, 10.71], [11.2, 1.22, 7.51], [4.12, 4.11, 8.94], [4.49, 10.53, 5.05], [8.52, 6.81, 1.75], [3.91, 6.95, 0.53], [2.68, 8.07, 5.73], [11.35, 9.33, 10.57], [9.39, 6.11, 10.42], [7.88, 7.8, 8.86], [1.42, 2.49, 8.93], [10.96, 4.2, 3.9], [4.47, 5.64, 6.3], [8.93, 0.17, 1.11], [6.74, 1.54, 8.37], [10.51, 1.01, 4.38], [9.92, 9.69, 4.85], [9.52, 1.2, 9.77], [2.65, 9.39, 0.47], [6.77, 5.18, 7.3], [6.97, 4.74, 2.51], [1.6, 1.93, 4.35], [10.28, 6.61, 3.69], [7.28, 2.45, 0.41], [6.2, 0.7, 2.49], [2.47, 9.65, 9.03], [6.83, 8.36, 11.49], [0.84, 10.71, 6.35], [8.51, 4.88, 4.77], [11.38, 1.45, 1.4], [7.96, 10.36, 10.21], [0.53, 6.55, 5.61], [4.03, 1.6, 10.85], [10.88, 3.08, 10.8], [7.13, 10.55, 5.09], [5.1, 10.35, 10.45], [6.42, 5.39, 9.92], [5.28, 7.4, 3.0], [4.89, 7.75, 8.88], [8.73, 3.72, 8.79], [7.01, 2.25, 4.47], [4.81, 9.92, 2.4], [1.81, 10.61, 3.11], [4.55, 2.97, 2.64], [9.01, 2.73, 2.42]], "Zr": [[9.1, 4.96, 2.75], [9.14, 8.24, 3.13], [11.47, 2.39, 3.21], [11.14, 5.19, 10.91], [10.4, 5.41, 5.66], [2.47, 6.06, 6.02], [8.23, 0.09, 8.64], [10.64, 2.85, 8.68], [3.49, 11.37, 9.92], [3.07, 3.36, 3.93], [3.58, 8.33, 1.94], [9.39, 1.93, 0.44], [10.42, 11.43, 6.1], [6.57, 2.69, 2.51], [5.0, 5.78, 8.25], [5.99, 9.19, 4.08], [6.4, 8.97, 9.56], [8.26, 5.73, 8.75], [2.02, 4.43, 8.72]]}}, "density": {"method": "The volume that VASP's r²SCAN+rVV10 gave after the learned potential's quench.", "known_error": "It was 4% from the measured density (root mean square) in 45 oxide glasses and dense films.", "g_per_cm3": 5.74}, "thermal_conductivity": {"method": "Calculated by the harmonic theory of Allen and Feldman, in r²SCAN+rVV10 without spin, by our plane-wave PAW DFT code. That relaxed the cell's atoms again at its volume, to 0.003 eV/Å, and found its force constants by perturbation theory, at 500 eV and Γ. They were interpolated to 4×4×4 wavevectors, with the long-ranged forces of the Born charges. A mode's diffusivity sums its couplings to the others by the heat flux, and we gave that sum's delta function a Gaussian's standard deviation of 0.94 meV, which is four spacings of the lower half of the modes. The modes have Bose–Einstein statistics, and the structure is frozen at every temperature. Anharmonicity, the long free paths of sound waves, any electrons' heat and a film's interfaces are left out.", "known_error": "It usually reads low, and it failed its check on films. For about 55 bulk oxide glasses at room temperature, it gave a median 0.8 of the measured value, and 0.65 to 1.1 for eight in ten. About a quarter of those were measured as diffusivities, which we multiplied by our own heat capacities. For 19 oxide and nitride films the median was 0.8 too, but that range was 0.5 to 1.6, and it predicted the changes between one laboratory's films no better than assuming none. In–Zn and In–Ga–Zn oxides read 0.45 to 0.75, and no oxide of Hf or Zr could be checked. Other temperatures are nearly unchecked, and the cold values can be much lower still, as Si₃N₄'s was at 100 K.", "at_300_k_w_per_m_k": 0.778, "along_x_y_and_z_at_300_k_w_per_m_k": [0.777, 0.763, 0.793], "by_temperature_w_per_m_k": {"100 K": 0.407, "150 K": 0.557, "200 K": 0.661, "250 K": 0.73, "300 K": 0.778, "400 K": 0.834, "500 K": 0.865, "600 K": 0.882}}, "dielectric_response": {"method": "Perturbation theory in r²SCAN+rVV10 by our DFT code, on a shifted 2×2×2 mesh, with the ions' part from the harmonic modes at Γ. One soft mode can dominate that part in a cell.", "known_error": "These weren't themselves checked against measurements. In 356 oxide cells both constants were a median 2% above those of a method in VASP, whose static constant erred by about 25% against measured oxides. That one was 1.6 to 1.8 times too high for five of nine films with much La or Zr, and only 0.4 to 0.6 of the four highest measured constants, those of Nb₂O₅, SrTa₂O₆, LaLuO₃ and a bismuth borate.", "electronic_dielectric_constant": 4.33, "static_dielectric_constant": 22.9, "mean_born_charges_e": {"La": 4.18, "O": -2.61, "Zr": 4.96}}, "notes_on_the_results": {"remarks": ["1 of the 6 melts showed Bragg peaks at first, and ended amorphous only when cooled again, faster."]}, "run_times": ["r²SCAN+rVV10 relaxation, perturbation theory with a field and Allen–Feldman sums in our DFT code (102 atoms): 797 s on 16 vCPUs (AMD EPYC)."]}